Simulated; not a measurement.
{"formula": "Hf3MoAl8", "space_group": "R3m", "property": "orbital make-up of the electronic states", "method": {"name": "r²SCAN, with Löwdin's projections of the states", "program": "our DFT code", "known_error": "In our tests on 61 crystals, our DFT code and VASP agreed within 0.05 eV on a centre and 1 point on a share nine times in ten, but another choice of orbitals often changes a share by 10 to 60% of itself, and typically moves a centre by 0.1 eV, or by 0.3 for an early metal's d and 0.7 for a metal's p."}, "notes": ["Our DFT code projects the states on free atoms' orbitals, made orthogonal by Löwdin's method, and our own script averages over energy, so counts and shares are approximate.", "A shell's centre is the mean energy of the middle 80% of its filled states, over all its element's atoms, and its marks are the means around their 10% and 90% points. Its count includes its share of the bonds, so a formally empty shell has one too.", "Energies are from the Fermi level, and states are counted down to −17 eV. A shell may have gaps between its marks, so its centre is a mean and needn't be a level. Weight in a distant band can pull a mark far out, and the centre too.", "Densities of states are of both spins, and are converged to about 5%, except beside narrow peaks and in dips. Those at the Fermi level are averaged over about 0.1 eV, so beside a steep edge they take in its tail.", "The rest of the states lies in shells that aren't named, such as most elements' outer s, or in no orbital, as between the atoms. Most metals' empty p shells aren't projected on, so their neighbours' counts and shares take in part of that weight.", "These states are calculated without spin–orbit coupling, which would split Hf 5d."], "values": {"filled_shells": {"Hf 5d": {"electrons_per_atom": 3.2, "centre_eV": -2.3, "lower_mark_eV": -5.8, "upper_mark_eV": -0.5}, "Mo 4d": {"electrons_per_atom": 5.5, "centre_eV": -2.14, "lower_mark_eV": -4.6, "upper_mark_eV": -0.6}, "Al 3p": {"electrons_per_atom": 2.3, "centre_eV": -4.41, "lower_mark_eV": -8.7, "upper_mark_eV": -1.6}}, "states_at_the_fermi_level_per_eV_per_atom": 0.38, "mean_states_per_eV_per_atom_in_ranges_from_the_fermi_level": {"−1.5 to 0 eV": 0.39, "−0.3 to 0 eV": 0.41, "0 to 0.3 eV": 0.51, "0 to 1.5 eV": 0.59}, "shares_at_the_fermi_level_percent": {"Hf 5d": 45, "Mo 4d": 22, "Al 3p": 18, "the rest": 14}, "states_at_the_fermi_level_per_eV_per_atom_of_its_element": {"Hf 5d": 0.7, "Mo 4d": 1.02, "Al 3p": 0.11}}, "structure": {"cell": {"a": 5.185, "c": 25.449}, "sites": [["Hf", "3a", 0, 0, 0], ["Hf", "3a", 0, 0, 0.1271], ["Hf", "3a", 0, 0, 0.5046], ["Mo", "3a", 0, 0, 0.626], ["Al", "3a", 0, 0, 0.3143], ["Al", "3a", 0, 0, 0.8149], ["Al", "9b", 0.1662, 0.8338, 0.3969], ["Al", "9b", 0.166, 0.834, 0.8983]], "relaxed_in": "r²SCAN", "starting_structure": "a calculated one from the Alexandria database"}, "ground_state": {"method": "r²SCAN", "program": "our DFT code", "energy_above_hull_meV_per_atom": 88, "magnetic_order": "none"}, "notes_on_the_results": {"notes": ["Within 1.5 eV of the Fermi level the density of states, per eV and atom and averaged over about 0.1 eV, is highest (0.73) at the lower end of that range. Within 1.5 eV of the Fermi level it is lowest (0.18) at −0.45 eV."]}, "run_times": {"this_property": ["Our DFT code, r²SCAN single point with density of states (12 atoms, 8×8×8 k-mesh, 15×15×15 k-mesh for the density of states): 58 s on 16 vCPUs (AMD EPYC)."]}}